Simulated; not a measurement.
{"formula": "Cu3ZnSi", "space_group": "R-3m", "property": "relaxed structure and formation energy", "method": {"name": "r²SCAN", "program": "dft", "known_error": "On alloys and other crystals with few anions or none in our tests, it missed measured formation enthalpies by 0.05 eV per atom and volumes by 1.5% on average. Its competing phases and elements may have used any of our builds. Put on one zero, their energies agreed within 0.13 meV per atom in nine of ten, but about one magnetic run in fifty ended in another state."}, "notes": ["A learned potential took the relaxation's first steps, and DFT finished it. No distortion of lower symmetry was looked for, except any that an order of spins or orbitals brings, so the crystal may be unstable against one.", "The hull is built from a list of measured and predicted phases of these elements, in the same method. Most of those were relaxed by a learned potential and then loosely by DFT, which in a few left the potential's cell as it was.", "In our tests the cohesive energies of 22 transition metals missed by 0.4 eV per atom on average, and a compound carries its elements' errors in proportion.", "The states at the Fermi level are averaged over about 0.1 eV.", "The formation energy is relative to fcc Cu, hcp Zn and diamond Si.", "Our list of phases has no other structure of this formula, so none was compared."], "structure": {"cell": {"a": 5.065, "c": 17.951}, "sites": [["Cu", "18h", 0.1645, 0.8355, 0.4384], ["Zn", "6c", 0, 0, 0.1126], ["Si", "6c", 0, 0, 0.3314]], "relaxed_in": "r²SCAN", "before_relaxation": {"source": "a calculated one from the Alexandria database", "space_group": "R-3m", "cell": {"a": 5.135, "c": 18.081}, "sites": [["Cu", "18h", 0.1646, 0.8354, 0.4384], ["Zn", "6c", 0, 0, 0.1094], ["Si", "6c", 0, 0, 0.3314]]}}, "values": {"formation_energy_eV_per_atom": -0.012, "energy_above_hull_meV_per_atom": 77, "cohesive_energy_eV_per_atom": 3.58, "band_gap_eV": 0.0, "states_at_fermi_level_per_eV_per_atom": 0.25, "unenhanced_sommerfeld_coefficient_mJ_per_K2_per_mol_of_atoms": 0.59, "density_g_per_cm3": 7.1, "volume_Å3_per_atom": 13.3, "magnetic_order": "none", "dimensions_of_bonding": 3, "is_polar": false, "nearest_neighbours_Å": {"Cu–Si": 2.37, "Cu–Zn": 2.54}, "neighbours": {"Cu": "2 Si at 2.37 and 2.40 Å, 6 Cu (2 at 2.50, 2 at 2.57 and 2 at 2.64 Å) and 3 Zn (2 at 2.54 and 1 at 2.55 Å)", "Zn": "9 Cu (6 at 2.54 and 3 at 2.55 Å)", "Si": "6 Cu (3 at 2.37 and 3 at 2.40 Å)"}, "shortest_distances_of_other_pairs_Å": {"Si–Si": 2.93, "Zn–Zn": 3.51, "Zn–Si": 3.54}, "lowest_mixture_of_other_formulas": [{"formula": "Cu4Si", "space_group": "P2_13", "share_of_atoms": 0.594, "formation_energy_eV_per_atom": -0.081, "structure_is_from": "our own calculations"}, {"formula": "Cu5Zn8", "space_group": "I-43m", "share_of_atoms": 0.325, "formation_energy_eV_per_atom": -0.126, "structure_is_from": "the Materials Project"}, {"formula": "Si", "share_of_atoms": 0.081}], "energy_above_that_mixture_meV_per_atom": 77}, "notes_on_the_results": {"notes": ["No lower state came from starting with parallel spins.", "Its electrons could fill whole bands, but these overlap the next by at least 1.56 eV."]}, "run_times": {"relaxation_and_ground_state": ["The learned potential PET-MAD, first guess at the structure, which DFT may not use (10 atoms): 10 s on 4 vCPUs (Intel Xeon).", "r²SCAN single point, 5 runs (10 atoms): from 8 s (245 k-points, light settings) to 17 s (700 k-points) on 4 vCPUs (AMD EPYC), summing to 59 s.", "r²SCAN relaxation, 2 runs (10 atoms): 9 s (700 k-points, 4 steps) and 11 s (320 k-points, 5 steps) on 16 vCPUs (AMD EPYC).", "r²SCAN single point with band energies (10 atoms, 432 k-points, bands at 209 k-points): 12 s on 16 vCPUs (AMD EPYC).", "Together these used 13 vCPU-minutes."]}}